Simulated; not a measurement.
{"series": "CCHCCHO* → CCHCCO* + H*, on the clean faces of conductors", "what_changes": "the face", "about": "These values are gathered from the members' own records, and the series may have further members that aren't given here. A pair of members is compared in the methods that have both. The methods disagree on it if two put it in opposite orders, each by more than any stated margin, and it's otherwise too close to tell if one is within that margin. Signs are counted likewise. A percentage is null where the mean size is within the margin. Agreement between methods doesn't show that they're right.", "quantities": [{"quantity": "the reaction's energy, in eV", "methods_and_checks": ["Plane-wave PAW DFT. rev-vdW-DF2 made the structures and vibrations, from starts that learned potentials proposed, and r²SCAN+rVV10, optB88-vdW and RPBE are single points on those structures. optB88-vdW is close kin to rev-vdW-DF2, so their agreement shows little, and RPBE has no dispersion, so it binds large fragments too weakly. A star marks what is adsorbed. Each fragment is alone in its cell on a clean face, where a film that grows is crowded and rough. Energies are electronic, with no zero-point energy unless they say so. Against 9 binding energies of H, O and small molecules on Ru, Rh and Ir, derived from measurements, the mean absolute error was 0.33 eV (29% of the mean size) in rev-vdW-DF2, 0.49 (43%) in r²SCAN+rVV10, 0.33 (29%) in optB88-vdW and 0.29 (25%) in RPBE. In rev-vdW-DF2, all of them were too strong. RPBE's error is mostly that of NH₃ and two alkanes, which it binds too weakly or not at all. In rev-vdW-DF2, 7 differences between them of over 0.2 eV (0.61 on average) were 25% off, and 100% had the right sign. So rev-vdW-DF2 missed our pass mark (0.2 eV and 25%, with differences under 50% off and 85% right in sign). Trends between faces are barely tested. No measured case had a halogen, a precursor or a large ligand, or was on Mo or a compound."], "members": [{"member": "Ru(10-11)", "rev-vdW-DF2": -0.08, "r²SCAN+rVV10": -0.15, "optB88-vdW": -0.01, "RPBE": -0.17}, {"member": "Ru(10-15)", "rev-vdW-DF2": 0.12, "r²SCAN+rVV10": 0.08, "optB88-vdW": 0.17, "RPBE": 0.1}], "agreement": {"margin": 0.05, "all methods but RPBE": {"on_each_member's_sign": {"agree": 1, "disagree": 0, "too_close_to_tell": 1}, "on_each_pair's_order": {"agree": 1, "disagree": 0}}, "all methods": {"on_each_member's_sign": {"agree": 1, "disagree": 0, "too_close_to_tell": 1}, "on_each_pair's_order": {"agree": 1, "disagree": 0}}, "r²SCAN+rVV10 against rev-vdW-DF2": {"on_each_member's_sign": {"agree": 2, "disagree": 0}, "on_each_pair's_order": {"agree": 1, "disagree": 0}, "mean_difference": -0.055, "mean_absolute_difference_as_percent_of_the_mean_size": 55.0, "mean_absolute_difference_in_changes_between_members_as_percent_of_their_mean_size": 15.0}, "optB88-vdW against rev-vdW-DF2": {"on_each_member's_sign": {"agree": 1, "disagree": 0, "too_close_to_tell": 1}, "on_each_pair's_order": {"agree": 1, "disagree": 0}, "mean_difference": 0.06, "mean_absolute_difference_as_percent_of_the_mean_size": 60.0, "mean_absolute_difference_in_changes_between_members_as_percent_of_their_mean_size": 10.0}, "RPBE against rev-vdW-DF2": {"on_each_member's_sign": {"agree": 2, "disagree": 0}, "on_each_pair's_order": {"agree": 1, "disagree": 0}, "mean_difference": -0.055, "mean_absolute_difference_as_percent_of_the_mean_size": 55.0, "mean_absolute_difference_in_changes_between_members_as_percent_of_their_mean_size": 35.0}}}, {"quantity": "the barrier, as the rise from the reactants to the highest of them, the top and the products, in eV", "methods_and_checks": ["Plane-wave PAW DFT. rev-vdW-DF2 made the structures and vibrations, from starts that learned potentials proposed, and r²SCAN+rVV10, optB88-vdW and RPBE are single points on those structures. optB88-vdW is close kin to rev-vdW-DF2, so their agreement shows little, and RPBE has no dispersion, so it binds large fragments too weakly. A star marks what is adsorbed. Each fragment is alone in its cell on a clean face, where a film that grows is crowded and rough. Energies are electronic, with no zero-point energy unless they say so. Against 15 barriers of small molecules on Ru, Rh, Ir and NiAl, derived from measurements (three are those of functionals that match molecular beams, one of them RPBE), the mean absolute error was 0.41 eV (46% of the mean size) in rev-vdW-DF2, 0.50 (55%) in r²SCAN+rVV10, 0.35 (39%) in optB88-vdW and 0.16 (18%) in RPBE. On average rev-vdW-DF2 put the 7 from the gas 0.56 eV (77%) too low, the 5 splittings on the surface 0.29 eV (31%) too low and the 3 recombinations 0.28 eV (22%) too high. In rev-vdW-DF2, 29 differences between them of over 0.2 eV (0.87 on average) were 58% off, and 86% had the right sign. So rev-vdW-DF2 missed our pass mark (0.2 eV and 25%, with differences under 50% off and 85% right in sign). RPBE met it. Trends between faces are barely tested. No measured case had a halogen, a precursor or a large ligand, or was on Mo or a silicide."], "members": [{"member": "Ru(10-11)", "rev-vdW-DF2": 0.66, "r²SCAN+rVV10": 0.65, "optB88-vdW": 0.71, "RPBE": 0.53}, {"member": "Ru(10-15)", "rev-vdW-DF2": 0.99, "r²SCAN+rVV10": 1.01, "optB88-vdW": 1.09, "RPBE": 1.2}], "agreement": {"margin": 0.05, "all methods but RPBE": {"on_each_member's_sign": {"agree": 2, "disagree": 0}, "on_each_pair's_order": {"agree": 1, "disagree": 0}}, "all methods": {"on_each_member's_sign": {"agree": 2, "disagree": 0}, "on_each_pair's_order": {"agree": 1, "disagree": 0}}, "r²SCAN+rVV10 against rev-vdW-DF2": {"on_each_member's_sign": {"agree": 2, "disagree": 0}, "on_each_pair's_order": {"agree": 1, "disagree": 0}, "mean_difference": 0.005, "mean_absolute_difference_as_percent_of_the_mean_size": 1.8, "mean_absolute_difference_in_changes_between_members_as_percent_of_their_mean_size": 9.1}, "optB88-vdW against rev-vdW-DF2": {"on_each_member's_sign": {"agree": 2, "disagree": 0}, "on_each_pair's_order": {"agree": 1, "disagree": 0}, "mean_difference": 0.075, "mean_absolute_difference_as_percent_of_the_mean_size": 9.1, "mean_absolute_difference_in_changes_between_members_as_percent_of_their_mean_size": 15.2}, "RPBE against rev-vdW-DF2": {"on_each_member's_sign": {"agree": 2, "disagree": 0}, "on_each_pair's_order": {"agree": 1, "disagree": 0}, "mean_difference": 0.04, "mean_absolute_difference_as_percent_of_the_mean_size": 20.6, "mean_absolute_difference_in_changes_between_members_as_percent_of_their_mean_size": 103.0}}}]}